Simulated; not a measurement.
{"formula": "WS2", "space_group": "R3m", "property": "point defect", "of": {"defect": "V on W's site"}, "method": {"name": "HSE06 supercell at one k-point, with the atoms held where r²SCAN+rVV10 left them after a search in PBEsol, and corrected for its size", "program": "VASP 6.6.1, with our DFT code for the band gap and the permittivities, and pydefect 0.10.1 for the correction", "known_error": "Twelve levels of V to Ni in five semiconductors, none an oxide or halide, lay 0.2 eV too near the valence band on average and up to 0.75."}, "notes": ["Charges from +1 to −1 were calculated, in a supercell of 48 atoms whose images lie 9.6 Å apart. There, at one mean-value k-point, away from Γ, VASP relaxed twelve defect structures with PBEsol, and then, with r²SCAN+rVV10, the best at each charge that the defect held. A relaxation stops, often at its first step in the second functional, once it is predicted to gain under 4 meV more in the first or 8 meV in the second, and that gain is counted. One that runs out of steps may have up to 50 meV left. The size correction (after Kumagai and Oba) uses a static permittivity of 5.5 to 13.4 by axis.", "Where V has a partly filled d or f shell, its levels are less sure, since its structures and spins are r²SCAN's, and a hybrid too can misplace such a shell.", "Only the nearest neighbours are listed, so longer bonds may be left out.", "A shallow level's depth isn't the hybrid's own, since the model takes its mass and permittivity from the study in r²SCAN.", "The remaining notes are on the crystal's structure and ground state.", "The gap in r²SCAN+rVV10 is typically 20 to 30% too narrow, by our tests.", "With spin–orbit coupling a gap in r²SCAN+rVV10 is usually too narrow, so it needn't be nearer the real one than the gap without."], "structure": {"cell": {"a": 3.172, "c": 18.714}, "sites": [["W", "3a", 0, 0, 0], ["S", "3a", 0, 0, 0.2499], ["S", "3a", 0, 0, 0.4168]], "relaxed_in": "r²SCAN+rVV10", "starting_structure": "a measured one from the Crystallography Open Database"}, "values": {"host_band_gap_eV": 1.61, "stable_charges": [0, -1], "transition_levels": [{"charges": "0/-1", "above_valence_band_eV": 0.09, "below_conduction_band_eV": 1.51, "kind": "shallow acceptor"}]}, "ground_state": {"method": "r²SCAN+rVV10", "program": "our DFT code", "energy_above_hull_meV_per_atom": 0, "magnetic_order": "none"}, "notes_on_the_results": {"notes": ["VASP then ran HSE06 on two of the defect's structures and on the perfect cell, with the atoms held. Those are the states that were stable in r²SCAN or might become so, and the hybrid hasn't tested any other charge. The valence-band top is the perfect cell's highest level, moved by r²SCAN's step from its k-point to the true top, and the gap of 1.6 eV is HSE06's by our DFT code. These values leave out spin–orbit coupling, which narrows the ground state's gap by 0.13 eV.", "As the Fermi level rises through the gap, the defect's charge goes from 0 to −1. (0/−1) is shallow: no deeper state of its hole was found, and a hydrogen-like model with a calculated band mass of 0.67 free-electron masses binds it by roughly 0.092 eV. No positive state was found to be stable in the gap.", "Counting from the valence-band top, the study from r²SCAN+rVV10's energies, in the same gap, has (0/−1) shallow, about 0.092 eV from the valence-band top by a hydrogen-like model.", "At a charge of −1, it has 6 S at 2.36 Å, where W had 6 S at 2.41 Å."]}, "run_times": {"this_property": ["Our DFT code, r²SCAN single point, 2 runs (3 atoms): 2 s (196 k-points) and 3 s (722 k-points) on 4 vCPUs (AMD EPYC).", "Our DFT code, r²SCAN single point with band energies, 3 runs (3 atoms): from 3 s (196 k-points, bands at 37 k-points) to 4 s (196 k-points, bands at 151 k-points) on 4 vCPUs (AMD EPYC), summing to 10 s.", "Our DFT code, HSE06 single point with band energies (3 atoms, 432 k-points, bands at 2 k-points): 15 s on 16 vCPUs (AMD EPYC).", "Our DFT code, r²SCAN DFPT Γ-point phonons, permittivity and Born charges with their ground state (3 atoms, 338 k-points, further k-points of its own for the field's response): 11 s on 4 vCPUs (AMD EPYC).", "pydefect, finite-size charge corrections, 13 runs: 2 s each on 4 vCPUs (AMD EPYC), summing to 26 s.", "Its runs, timed or not, include those on the perfect crystal, and the semilocal search for the defect's structures."]}}